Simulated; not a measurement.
{"formula": "NaFeF3", "space_group": "Cmcm", "property": "surface energy and band edges", "of": {"face": "(0 0 1)", "terminations": ["NaF, with F at 1.41 Å beneath it as cut", "F, with Fe at 0.43 Å beneath it as cut"]}, "method": {"name": "r²SCAN+U (U = 2.5 eV on Fe) on a slab, with HSE06 for the band edges that are marked so", "program": "dft", "known_error": "Magnets with a gap are untested, and on ten faces of other crystals ionisation energies were on average 0.8 eV too low in r²SCAN and 0.4 eV off in HSE06, and up to 1.7 and 1.1 too low. No slab in those tests had a U."}, "notes": ["The slab was started in the crystal's magnetic order, and no other was tried at the face.", "The band edges are the crystal's own, and leave out the face's states in the gap, which either side may hold.", "The moments are sizes, for each element's outermost atoms, however deep those lie. Each is within a sphere whose radius is about 0.4 of its atom's shortest bond, so a change in that bond at the face changes the value by that alone.", "The cut breaks 18.9 Na–F (2.42 to 2.58 Å) and 6.3 Fe–F (2.03 Å) bonds per nm², for the two new faces together.", "The slab's two sides differ, so its energy and stress are their means, and any pair of numbers is in the order of the terminations.", "The slab is bare and stoichiometric. A learned potential (PET-OMat) chose its cut and starting positions, from which r²SCAN+U relaxed it, with its middle held. A reconstruction may have been missed.", "The remaining notes are on the crystal's structure and ground state.", "The measured crystal that matches it was made under high pressure, and may be only metastable at normal pressure.", "In our tests on five chlorides and bromides, the gap in r²SCAN with a U was up to 1.5 eV too narrow. We have tested no fluoride, whose gap may be several eV too narrow.", "r²SCAN+U can choose the wrong magnetic order, or give one to a crystal that really has none."], "caution": "Some of these results are doubtful; see the notes after them.", "values": {"mean_surface_energy_J_per_m2": 0.56, "ionisation_energy_eV": [4.58, 5.53], "electron_affinity_eV": [1.43, 2.38], "ionisation_energy_hse06_eV": [4.87, 5.78], "electron_affinity_hse06_eV": [1.1, 2.01], "filled_surface_states_above_valence_top_eV": 0.24, "empty_surface_states_below_conduction_bottom_eV": 0.26, "mean_tensile_surface_stress_averaged_over_directions_N_per_m": -0.2, "outer_atoms_move_out_from_slab_middle_A": [{"Na": -0.38, "F": -0.08}, {"F": 0.29}], "moment_within_spheres_of_topmost_atoms_μB": [{"Fe": 3.4}, {"Fe": 3.36}], "their_moment_within_spheres_in_the_crystal_μB": [{"Fe": 3.47}, {"Fe": 3.47}]}, "structure": {"cell": {"a": 3.123, "b": 10.176, "c": 7.372}, "sites": [["Na", "4c", 0, 0.25, 0.25], ["Fe", "4a", 0, 0, 0], ["F", "4c", 0, 0.9159, 0.25], ["F", "8f", 0, 0.3684, 0.5588]], "relaxed_in": "r²SCAN+U (U = 2.5 eV on Fe)", "starting_structure": "a measured one from the Crystallography Open Database", "slab": {"atoms": 30, "thickness_A": 22.1, "surface_cell": {"a": 3.12, "b": 5.32, "gamma": 72.9}}}, "ground_state": {"method": "r²SCAN+U", "program": "dft", "energy_above_hull_meV_per_atom": 5, "magnetic_order": "antiferromagnetic"}, "notes_on_the_results": {"notes": ["Those differ slightly, which adds to the error of any difference between the runs, and can by itself fail a check.", "In HSE06 the crystal and the slab may have their open shells in different states, so its band edges are less sure.", "In the slab's middle, the orbitals that have a U started from the crystal's own filling. Near its faces they went on from a thinner slab's, which had started from that too. The free atoms were slightly shaken. Some or all of the outer Fe ions ended in another filling than the crystal's. The outer ions' other fillings weren't searched, and one may lie lower."]}, "run_times": {"this_property": ["The learned potential PET-OMat, first guess at the structure, which DFT may not use (10 atoms): 8 s on 4 vCPUs (AMD EPYC).", "The learned potential PET-OMat, screening and relaxations of candidate slabs, 3 runs (at most 96 atoms): from 58 s (1 face) to 4.5 min (13 faces) on 16 vCPUs (AMD EPYC), summing to 6.8 min.", "r²SCAN+U relaxation in a fixed cell, 8 runs (spin-polarised): from 19 s (10 atoms, 112 k-points, 4 steps) to 9.4 min (40 atoms, 12 k-points, cell with vacuum, 14 steps) on 16 vCPUs, summing to 30 min.", "r²SCAN+U single point, 4 runs (spin-polarised): from 19 s (10 atoms, 112 k-points) to 26 s (10 atoms, 126 k-points) on 4 vCPUs (AMD EPYC), summing to 95 s.", "r²SCAN+U single point, 9 runs (spin-polarised, cell with vacuum): from 18 s (20 atoms, 28 k-points) to 76 s (80 atoms, 9 k-points) on 16 vCPUs (AMD EPYC), summing to 6.5 min.", "r²SCAN+U single point with band energies, 3 runs (spin-polarised, cell with vacuum): from 73 s (30 atoms, 28 k-points, bands at 53 k-points) to 3.0 min (60 atoms, 14 k-points, bands at 29 k-points) on 16 vCPUs (AMD EPYC), summing to 6.8 min.", "r²SCAN+U single point with band energies, 2 runs (10 atoms, bands at 1 k-point, spin-polarised): 10 s (48 k-points) and 13 s (81 k-points) on 4 vCPUs (AMD EPYC).", "HSE06 single point with band energies (10 atoms, 48 k-points, bands at 1 k-point, spin-polarised): 30 s on 16 vCPUs (AMD EPYC).", "HSE06 single point, 3 runs (spin-polarised, cell with vacuum): from 6.5 min (20 atoms, 12 k-points) to 57 min (50 atoms, 4 k-points) on 16 vCPUs (AMD EPYC), summing to 1.8 h.", "r²SCAN+U relaxation in a fixed cell, with its SCF unconverged (20 atoms, 24 k-points, spin-polarised, cell with vacuum): 3.0 min on 16 vCPUs (AMD EPYC).", "r²SCAN+U relaxation in a fixed cell (20 atoms, 24 k-points, spin-polarised, cell with vacuum, 9 steps): 12 min on 16 vCPUs (AMD EPYC).", "Together these used 47 vCPU-hours.", "These runs were for 3 cuts of its faces together."]}}